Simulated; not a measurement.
{"material": "amorphous La₂Si₂O₇", "defect": "P in place of La", "method": "These results are calculated by density functional theory, in the hybrid HSE06 unless a key names another functional. The film is modelled by 6 periodic cells, with no surface, which were chosen from 8 for a low energy, a wide gap and few dangling bonds. First the learned potential PET-MAD-S 1.6 quenched them from the melt at about 70 K/ps, with springs to keep hot anions from pairing. r²SCAN then aged each by keeping whichever of over 100 local disturbances lowered it, and r²SCAN+rVV10 relaxed it to zero stress. Plain r²SCAN then relaxed its atoms once more. Each site is a random La atom of a cell. The film only relaxes about the defect, and isn't melted or annealed with it, so an impurity that was there during growth may be bonded otherwise. Our plane-wave PAW DFT code relaxed each charge at fixed volume and spin, first in r²SCAN (500 eV) from distorted starts and from the neighbouring charges' structures, and then in HSE06 (450 eV) from the best of those, at Γ. Spin–orbit coupling and zero-point motion are left out. Charged cells have Kumagai and Oba's correction, and vertical levels that of Gake et al., both in our own code, with the film's dielectric constants from perturbation theory in r²SCAN, at Γ in one to three of its cells.", "known_error": "In our tests, mostly on vacancies, H and main-group guests in oxides and nitrides, a site's thermodynamic level in HSE06 moved by 0.05 eV in VASP at the same structures (root mean square), by 0.2 in a cell four times as large, and by 0.2 with 60% more starts, which moved a mean of six sites by 0.1. Most hardly moved, and a few by 1 eV or more. Those starts moved HSE06's vertical levels by 0.4 eV, and formation energies in both HSE06 and r²SCAN by 0.2, apart from two sites in Si₃N₄. Where we compared them, HSE06's gaps of such cells lay from about 1.5 eV under measured ones (SiO₂ and AlN) to about 1 over (Nb₂O₅), so whether a level near an edge is in a real film's gap isn't settled.", "check_against_measurements": "In HSE06, eleven vertical levels in amorphous oxides were 0.9 eV from measured absorption, photoemission and detrapping energies (root mean square), which misses our bar of 0.6, though an absorption also has the attraction that these leave out. The error in a change was 1.2 eV, against 2.1 for predicting none. HSE06's thermodynamic levels in two silicate glasses failed against redox potentials in melts: under 80% of pairs were in order, and changes were worse than predicting none. A melt compensates each charge and these cells don't, and the errors follow the defect's charge, by about 1 eV for each unit.", "definitions": "A level is the Fermi level at which two relaxed charges are equal in energy, whatever barrier lies between them. A vertical level keeps the atoms of its first charge, and has no attraction between electron and hole. Each method's edges are its own highest filled and lowest empty levels of the same cell with nothing added. They can be tail states, and they and the film's own traps can lie on the miscoordinated atoms that a fast quench leaves. U is the level at which a charge gains an electron less that at which it loses one. It is given only at sites where every carrier is on or beside the defect, and the spin on the P changes in both steps with no bond between anions made or broken, so its mean needn't be the difference of the mean levels. A carrier counts as spread if under about half of it lies in a sphere of 15 atoms' volume. So small a cell can't hold a shallow, hydrogen-like state. A state with no unpaired electron is spin-restricted. Each method has its own state of each charge, which is the lowest that it found, except that one with a spread carrier has to be 0.7 eV lower to count, and one with a carrier trapped elsewhere 0.5 eV. Charges that weren't tried can be lower, as the film itself can trap further carriers. A bond is any contact within 0.45 Å of the covalent radii's sum that no third atom bridges at over 80°. Formation energies have the Fermi level at the method's own valence edge, and exchange atoms with black P and double hcp La. They leave out what the glass itself gained, where undoing the defect shows a gain. If the P held all the change, its formal valence would be the charge plus 3.", "charges_tried": ["+2", "+1", "0", "−1"], "sites": 6, "levels": [{"charges": "+2/+1", "above_valence_edge_in_hse06_ev": {"mean": 4.33, "standard_deviation": 0.39, "sites": 6}, "below_conduction_edge_in_hse06_ev": {"mean": 1.5, "standard_deviation": 0.35, "sites": 6}, "above_valence_edge_by_site_in_hse06_ev": [4.32, 4.46, 5.04, 3.99, 4.2, 4.01], "above_valence_edge_in_r2scan_ev": {"mean": 3.39, "standard_deviation": 0.43, "sites": 6}}, {"charges": "+1/0", "above_valence_edge_in_hse06_ev": {"mean": 1.98, "standard_deviation": 0.39, "sites": 6}, "below_conduction_edge_in_hse06_ev": {"mean": 3.85, "standard_deviation": 0.52, "sites": 6}, "above_valence_edge_by_site_in_hse06_ev": [1.63, 1.58, 2.45, 1.69, 2.3, 2.25], "above_valence_edge_in_r2scan_ev": {"mean": 1.3, "standard_deviation": 0.4, "sites": 6}}, {"charges": "0/−1", "above_valence_edge_in_hse06_ev": {"mean": 4.71, "standard_deviation": 0.44, "sites": 6}, "below_conduction_edge_in_hse06_ev": {"mean": 1.13, "standard_deviation": 0.54, "sites": 6}, "above_valence_edge_by_site_in_hse06_ev": [4.39, 4.35, 4.61, 4.94, 4.46, 5.49], "above_valence_edge_in_r2scan_ev": {"mean": 3.84, "standard_deviation": 0.44, "sites": 6}}, {"charges": "+2/0", "above_valence_edge_in_hse06_ev": {"mean": 3.16, "standard_deviation": 0.32, "sites": 6}, "below_conduction_edge_in_hse06_ev": {"mean": 2.67, "standard_deviation": 0.38, "sites": 6}, "above_valence_edge_by_site_in_hse06_ev": [2.98, 3.02, 3.75, 2.84, 3.25, 3.13], "above_valence_edge_in_r2scan_ev": {"mean": 2.34, "standard_deviation": 0.33, "sites": 6}}], "vertical_levels": [{"from_charge": "+1", "to_charge": "+2", "above_valence_edge_in_hse06_ev": {"mean": 0.0, "standard_deviation": 0.26, "sites": 6}, "below_conduction_edge_in_hse06_ev": {"mean": 5.84, "standard_deviation": 0.39, "sites": 6}, "above_valence_edge_by_site_in_hse06_ev": [-0.33, 0.2, 0.14, 0.31, -0.05, -0.28], "notes_on_hse06": ["At 3 of the 6 sites it lies within the valence band."]}, {"from_charge": "+1", "to_charge": "0", "above_valence_edge_in_hse06_ev": {"mean": 4.45, "standard_deviation": 0.16, "sites": 6}, "below_conduction_edge_in_hse06_ev": {"mean": 1.38, "standard_deviation": 0.33, "sites": 6}, "above_valence_edge_by_site_in_hse06_ev": [4.23, 4.4, 4.43, 4.64, 4.38, 4.63]}, {"from_charge": "0", "to_charge": "+1", "above_valence_edge_in_hse06_ev": {"mean": 0.28, "standard_deviation": 0.22, "sites": 4}, "below_conduction_edge_in_hse06_ev": {"mean": 5.57, "standard_deviation": 0.45, "sites": 4}, "above_valence_edge_by_site_in_hse06_ev": [-0.01, null, 0.45, null, 0.45, 0.21], "notes_on_hse06": ["At 1 of the 6 sites it lies within the valence band.", "At 2 of the 6 sites there is no value, as a carrier lay away from the defect, the orbital nearest the gap wasn't the defect's, the changed state wasn't found on it, or a calculation failed. The mean leaves such sites out."]}, {"from_charge": "−1", "to_charge": "0", "above_valence_edge_in_hse06_ev": {"mean": 2.04, "standard_deviation": 0.57, "sites": 6}, "below_conduction_edge_in_hse06_ev": {"mean": 3.79, "standard_deviation": 0.58, "sites": 6}, "above_valence_edge_by_site_in_hse06_ev": [2.45, 1.43, 2.09, 1.33, 2.15, 2.81]}], "u_by_charge_in_hse06_ev": {"+1": {"mean": -2.35, "standard_deviation": 0.45, "sites": 6}, "0": {"mean": 2.72, "standard_deviation": 0.49, "sites": 6}}, "states_in_hse06": [{"charge": "+2", "sites_where_it_is_the_lowest_of_the_charges_tried_somewhere_in_the_gap": 6, "sites_by_unpaired_electrons": {"0": 6}, "bonds_of_the_added_P": {"O": {"mean_number": 4.0, "mean_length_angstrom": 1.54}}, "formation_energy_in_r2scan_ev": {"mean": 0.94, "standard_deviation": 1.35, "sites": 6}}, {"charge": "+1", "sites_by_where_its_carriers_lie": {"on or beside the defect": 6}, "sites_where_it_is_the_lowest_of_the_charges_tried_somewhere_in_the_gap": 0, "sites_by_unpaired_electrons": {"1": 6}, "sites_by_element_with_most_spin": {"P": 6}, "spin_on_the_added_P_where_the_state_has_unpaired_electrons": {"mean": 0.54, "standard_deviation": 0.03, "sites": 6}, "bonds_of_the_added_P": {"O": {"mean_number": 3.2, "mean_length_angstrom": 1.57}}, "formation_energy_in_r2scan_ev": {"mean": 4.33, "standard_deviation": 1.21, "sites": 6}}, {"charge": "0", "sites_by_where_its_carriers_lie": {"on or beside the defect": 6}, "sites_where_it_is_the_lowest_of_the_charges_tried_somewhere_in_the_gap": 6, "sites_by_unpaired_electrons": {"0": 6}, "bonds_of_the_added_P": {"O": {"mean_number": 3.0, "mean_length_angstrom": 1.64}}, "formation_energy_in_r2scan_ev": {"mean": 5.63, "standard_deviation": 0.83, "sites": 6}}, {"charge": "−1", "sites_by_where_its_carriers_lie": {"on or beside the defect": 6}, "sites_where_it_is_the_lowest_of_the_charges_tried_somewhere_in_the_gap": 6, "sites_by_unpaired_electrons": {"1": 6}, "sites_by_element_with_most_spin": {"P": 6}, "spin_on_the_added_P_where_the_state_has_unpaired_electrons": {"mean": 0.67, "standard_deviation": 0.06, "sites": 6}, "bonds_of_the_added_P": {"O": {"mean_number": 2.0, "mean_length_angstrom": 1.64}, "La": {"mean_number": 0.2, "mean_length_angstrom": 3.35}}, "formation_energy_in_r2scan_ev": {"mean": 9.47, "standard_deviation": 0.87, "sites": 6}}], "film": {"cells": 6, "atoms_in_a_cell": {"La": 20, "O": 70, "Si": 20}, "atoms_of_all_its_cells_by_number_of_bonds_in_r2scan": {"La": {"6": 12, "7": 42, "8": 59, "9": 7}, "O": {"2": 26, "3": 247, "4": 147}, "Si": {"4": 120}}, "density_in_r2scan_rvv10_g_per_cm3": 4.7, "static_dielectric_constant_in_r2scan": 13.55, "electronic_dielectric_constant_in_r2scan": 3.26, "gap_in_hse06_ev": 5.83, "gap_in_r2scan_ev": 4.61, "cells_found_to_trap_one_hole_stably_with_nothing_added_in_hse06": "6 of 6", "level_of_that_hole_above_valence_edge_in_hse06_ev": {"mean": 1.02, "standard_deviation": 0.19, "sites": 6}, "cells_found_to_trap_one_electron_stably_with_nothing_added_in_hse06": "6 of 6", "level_of_that_electron_above_valence_edge_in_hse06_ev": {"mean": 5.15, "standard_deviation": 0.28, "sites": 6}}, "run_times": ["a batch of r²SCAN relaxations in our DFT code, 168 runs (110 atoms): 13 to 918 s each on 16 vCPUs (AMD EPYC).", "a batch of HSE06 relaxations in our DFT code, 39 runs (110 atoms): 52 to 394 s each on 16 vCPUs (AMD EPYC).", "a batch of HSE06 single points in our DFT code, 6 runs (110 atoms): 230 to 249 s each on 16 vCPUs (AMD EPYC)."]}